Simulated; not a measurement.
{"formula": "C10H10BrNS", "space_group": "P-1", "property": "band gap under pressure", "method": {"name": "r²SCAN+rVV10, from cells of slightly less and more volume with the shape and atoms relaxed, at 0 K", "program": "dft", "known_error": "In our tests of r²SCAN on nine mostly stiff crystals without moments, the gap's dE/d ln V was on average 1.0 eV from the measured one and its dE/dP 7 meV per GPa, though a soft crystal's error per GPa can be many times that."}, "notes": ["Its molecules, chains or layers are only weakly bound to one another, so the modulus, and any slope per GPa, is rough.", "The remaining notes are on the crystal's structure and ground state.", "In a crystal of molecules, the gap in r²SCAN+rVV10 was typically 35 to 45% narrower than by G₀W₀ in our tests."], "values": {"gap_slope_with_pressure_meV_per_GPa": 102, "gap_slope_with_log_volume_eV": -1.2, "least_direct_gap_slope_with_log_volume_eV": -1.25, "hydrostatic_bulk_modulus_GPa": 11.8}, "structure": {"cell": {"a": 7.431, "b": 8.076, "c": 8.91, "alpha": 100.92, "beta": 91.31, "gamma": 109.81}, "sites": [["C", "2i", 0.0109, 0.1958, 0.391], ["C", "2i", 0.0632, 0.2667, 0.546], ["C", "2i", 0.0895, 0.295, 0.2803], ["C", "2i", 0.1981, 0.4402, 0.587], ["C", "2i", 0.2103, 0.1617, 0.9055], ["C", "2i", 0.2109, 0.461, 0.8715], ["C", "2i", 0.2225, 0.4682, 0.3215], ["C", "2i", 0.2773, 0.5408, 0.4774], ["C", "2i", 0.3048, 0.3268, 0.8854], ["C", "2i", 0.3914, 0.7013, 0.7407], ["H", "2i", -0.0034, 0.1932, 0.632], ["H", "2i", 0.0437, 0.2358, 0.1599], ["H", "2i", 0.0541, 0.3979, 0.8595], ["H", "2i", 0.055, 0.114, 0.9078], ["H", "2i", 0.0953, 0.938, 0.6453], ["H", "2i", 0.2535, 0.576, 0.9693], ["H", "2i", 0.2865, 0.0717, 0.92], ["H", "2i", 0.2778, 0.549, 0.2374], ["H", "2i", 0.4594, 0.3705, 0.8793], ["H", "2i", 0.4572, 0.7958, 0.8472], ["N", "2i", 0.2674, 0.5379, 0.7351], ["S", "2i", 0.4346, 0.7541, 0.5669], ["Br", "2i", 0.3059, 0.87, 0.1707]], "relaxed_in": "r²SCAN+rVV10", "starting_structure": "a measured one from the Crystallography Open Database"}, "ground_state": {"method": "r²SCAN+rVV10", "program": "dft", "energy_above_hull_meV_per_atom": 219, "band_gap_eV": 2.64, "magnetic_order": "none"}, "notes_on_the_results": {"notes": ["With 2% less and more volume (steps of 0.02 in ln V), and the shape and atoms relaxed, the pressure changes by +0.26 and −0.22 GPa, which is a bulk modulus of 11.8 GPa. Each 1% of volume changes a by 0.38%, b by 0.40% and c by 0.40%, and the angles too.", "The r²SCAN+rVV10 gap changes by +25 meV when squeezed and by −23 meV when stretched, so dE/d ln V is −1.20 eV and dE/dP is 101.8 meV per GPa.", "The least direct gap changes by +26 meV when squeezed and by −24 meV when stretched, so its dE/d ln V is −1.25 eV and its dE/dP is 105.5 meV per GPa."]}, "run_times": {"this_property": ["r²SCAN+rVV10 relaxation in a fixed cell, 11 runs (46 atoms, 96 k-points): from 20 s (1 step) to 3.0 min (12 steps) on 16 vCPUs, summing to 18 min.", "r²SCAN+rVV10 single point with band energies, 3 runs (46 atoms, 3×3×3 k-mesh): from 13 s (bands at 56 k-points) to 31 s (bands at 55 k-points) on 16 vCPUs, summing to 71 s.", "Together these used 5.1 vCPU-hours."]}}